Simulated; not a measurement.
{"formula": "BaCa2Se3", "space_group": "P-3m1", "property": "refractive index and optical absorption", "method": {"name": "r²SCAN+rVV10 by independent particles, moved to HSE06's gap, without excitons, local fields, phonons or spin–orbit coupling", "program": "dft", "known_error": "In our tests on 54 crystals with direct gaps over 1.2 eV, it missed the refractive index measured below the gap by 3% on average, while Abbe numbers were about a quarter too high, and absorption near the edge was often only half the measured."}, "notes": ["The onsets share the error of HSE06's gap. In our tests on 150 semiconductors to which it gave 1 to 4 eV, HSE06 missed the measured gap by 0.3 eV on average, and was up to about 1 eV too narrow in ionic ones.", "The remaining notes are on the crystal's structure and ground state.", "The gap in r²SCAN+rVV10 is typically 20 to 30% too narrow, by our tests."], "caution": "Some of these results are doubtful; see the notes after them.", "values": {"refractive_index_at_long_wavelengths": 2.24, "electronic_permittivity": 5.03, "refractive_index_at_589_nm": 2.36, "refractive_index_at_589_nm_by_polarisation": {"across c": 2.36, "along c": 2.38}, "birefringence_at_long_wavelengths": 0.015, "birefringence_at_589_nm": 0.023, "abbe_number": 13, "onset_of_direct_absorption_at_1_per_μm_eV": 3.4, "onset_above_band_gap_eV": 0.73, "onset_of_direct_absorption_at_10_per_μm_eV": 3.56, "direct_absorption_at_589_nm_per_μm": 0, "efficiency_of_an_ideal_solar_cell_0.5_μm_thick_by_direct_absorption_percent": 1.3}, "structure": {"cell": {"a": 4.334, "c": 10.692}, "sites": [["Ba", "1a", 0, 0, 0], ["Ca", "2d", "1/3", "2/3", 0.3449], ["Se", "1b", 0, 0, 0.5], ["Se", "2d", "1/3", "2/3", 0.8091]], "relaxed_in": "r²SCAN+rVV10", "starting_structure": "a calculated one from the Open Quantum Materials Database"}, "ground_state": {"method": "r²SCAN+rVV10", "program": "dft", "energy_above_hull_meV_per_atom": 37, "magnetic_order": "none"}, "notes_on_the_results": {"notes": ["Every transition is moved up by 0.55 eV, which makes the least direct gap 3.39 eV, as in HSE06. The band gap in HSE06 is 2.67 eV, and without phonons nothing is absorbed between the two.", "The transition across r²SCAN+rVV10's least direct gap, at M, is allowed: its Kane energy 2|p|²/m is 1.60 eV, as a mean over polarisations (0.78 across c and 3.2 along c). Another strong transition lies only 0.05 eV higher, and isn't counted.", "The polarisations' onsets lie close together: their spread, from where one reaches 1 per μm to where all do, is 0.02 eV.", "Up to 10 eV, the mean ε₂, smoothed, has peaks of 3.7 at 4.2 eV and 8.4 at 6.8 eV.", "Sunlight (AM1.5G) offers 4.3 mA/cm² above the band gap of 2.67 eV, of which a film 500 nm thick on a mirror, with no reflection at its front, absorbs 0.6 by direct transitions. With only the radiative loss of a perfect absorber with that gap, a film's efficiency would be 1.3%. With so indirect a gap a real film also absorbs with a phonon's help, as silicon does, and could be far more efficient.", "Spin–orbit coupling, which is left out, narrows the least direct gap by 0.12 eV, and may move the onsets by as much."]}, "run_times": {"this_property": ["HSE06 single point with band energies (6 atoms, 81 k-points, bands at 3 k-points): 19 s on 16 vCPUs (AMD EPYC).", "r²SCAN+rVV10 single point with independent-particle optics, 2 runs (6 atoms, 144 k-points): 13 s (1 k-point for the optics, 29 empty bands) and 2.1 min (47 empty bands) on 4 vCPUs (AMD EPYC).", "Together these used 15 vCPU-minutes."]}}